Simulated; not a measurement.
{"formula": "RbMn(SeO4)2", "space_group": "P-1", "property": "band gap", "method": {"name": "HSE06, without phonons or spin–orbit coupling", "program": "dft", "known_error": "In our tests on 44 magnetic insulators of 3d metals, HSE06 missed the measured gap, mostly an edge of absorption, by 0.7 eV on average, and was usually too wide."}, "notes": ["Whether the gap is direct is judged in the zone of the magnetic cell, which is twice as large as the crystal's primitive cell and folds its bands.", "Excitations within a partly filled d shell can absorb light far below this gap.", "The remaining notes are on the crystal's structure and ground state.", "r²SCAN can choose the wrong magnetic order, or give one to a crystal that really has none."], "structure": {"cell": {"a": 4.854, "b": 5.043, "c": 8.322, "alpha": 82.46, "beta": 84.94, "gamma": 67.78}, "sites": [["Rb", "1a", 0, 0, 0], ["Mn", "1b", 0, 0, 0.5], ["Se", "2i", 0.386, 0.3731, 0.3059], ["O", "2i", 0.2424, 0.7792, 0.6785], ["O", "2i", 0.2353, 0.2335, 0.4655], ["O", "2i", 0.2858, 0.7175, 0.3228], ["O", "2i", 0.3139, 0.3173, 0.1305]], "relaxed_in": "r²SCAN", "starting_structure": "a calculated one from the Open Quantum Materials Database"}, "values": {"band_gap_eV": 3.16, "gap_type": "direct", "least_direct_gap_eV": 3.16}, "ground_state": {"method": "r²SCAN", "program": "dft", "energy_above_hull_meV_per_atom": 29, "band_gap_eV": 1.25, "magnetic_order": "antiferromagnetic"}, "run_times": {"this_property": ["HSE06 single point with band energies (24 atoms, 24 k-points, bands at 5 k-points, spin-polarised): 99 s on 16 vCPUs (Intel Xeon)."]}}